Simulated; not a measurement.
{"formula": "C7H14Ag2N4S2", "space_group": "P-1", "property": "surface energy and band edges", "of": {"face": "(0 1 1)", "termination": "2 H (out of C2H4), with H at 0.30 Å, N at 0.69 Å, C (out of CH) at 0.89 Å, half a plane of H at 1.02 Å, H (out of CH) at 1.25 Å, H at 1.67 Å, C2H2 (out of C2H4) at 2.11 Å and H at 2.31 Å beneath it as cut"}, "method": {"name": "r²SCAN+rVV10 on a slab", "program": "dft"}, "notes": ["The cut isn't flat, but goes round some atoms.", "The slab is bare and stoichiometric. A learned potential (PET-OMat) chose its cut and starting positions, from which r²SCAN+rVV10 relaxed it.", "The remaining notes are on the crystal's structure and ground state.", "r²SCAN+rVV10 puts Cu's and Ag's filled d levels too high, so such a compound's gap is typically 0.6 to 1.1 eV too narrow, and can close."], "caution": "Some of these results are doubtful; see the notes after them.", "structure": {"cell": {"a": 5.872, "b": 6.732, "c": 15.628, "alpha": 85.33, "beta": 84.55, "gamma": 79.87}, "sites": [["Ag", "2i", 0.0626, 0.2313, 0.0492], ["Ag", "2i", 0.145, 0.2695, 0.5239], ["C", "2i", 0.2466, 0.763, 0.3269], ["C", "2i", 0.3635, 0.8745, 0.7934], ["C", "2i", 0.3529, 0.6743, 0.576], ["C", "2i", 0.3951, 0.6521, 0.8224], ["C", "2i", 0.4079, 0.7776, 0.0499], ["C", "2i", 0.4168, 0.0648, 0.2528], ["C", "2i", 0.4606, 0.8443, 0.2867], ["N", "2i", 0.1283, 0.875, 0.4008], ["N", "2i", 0.1717, 0.5887, 0.8529], ["N", "2i", 0.3988, 0.2557, 0.9791], ["N", "2i", 0.4816, 0.2688, 0.4583], ["H", "2i", 0.0632, 1.0196, 0.3802], ["H", "2i", 0.0821, 0.5785, 0.8013], ["H", "2i", 0.1205, 0.7692, 0.2791], ["H", "2i", 0.2023, 0.4479, 0.8831], ["H", "2i", 0.2496, 0.8876, 0.4418], ["H", "2i", 0.2225, 0.9097, 0.7502], ["H", "2i", 0.2947, 0.6047, 0.35], ["H", "2i", 0.3088, 0.9644, 0.8495], ["H", "2i", 0.2787, 0.0891, 0.2085], ["H", "2i", 0.3572, 0.1625, 0.3061], ["H", "2i", 0.4095, 0.1761, 0.6656], ["H", "2i", 0.4797, 0.5633, 0.7687], ["H", "2i", 0.4619, 0.2491, 0.7662], ["H", "2i", 0.5079, 0.6202, 0.8753], ["S", "2i", 0.1166, 0.6006, 0.6216], ["S", "2i", 0.1391, 0.8228, 0.0918]], "relaxed_in": "r²SCAN+rVV10", "starting_structure": "a measured one from the Crystallography Open Database", "slab": {"atoms": 116, "thickness_A": 12.5, "surface_cell": {"a": 5.87, "b": 16.51, "gamma": 91.0}}}, "values": {"surface_energy_J_per_m2": null, "ionisation_energy_eV": null, "electron_affinity_eV": null}, "ground_state": {"method": "r²SCAN+rVV10", "program": "dft", "energy_above_hull_meV_per_atom": 166, "magnetic_order": "none"}, "notes_on_the_results": {"notes": ["More than 3.5 Å below the face, neighbouring atoms move 0.5 Å against each other as the slab relaxes, so it may no longer be a piece of this crystal. So its figures are unreliable, and none is given as a value.", "The cut breaks only hydrogen bonds, 2.1 H···N (2.18 Å) and 2.1 H···S (2.59 Å) per nm², for the two new faces together.", "The remaining notes are on the crystal's structure and ground state.", "Its volume ends 7% smaller than in the measured structure from which it began. The calculation leaves out thermal and zero-point expansion."], "on_the_method": {"known_error": "None applies, since it gives no value."}}, "run_times": {"this_property": ["The learned potential PET-OMat, first guess at the structure, which DFT may not use (58 atoms): 26 s on 4 vCPUs (AMD EPYC).", "The learned potential PET-OMat, screening and relaxations of candidate slabs, 4 runs: from 6.7 min (at most 128 atoms, 1 face) to 20 min (at most 200 atoms, 6 faces) on 16 vCPUs (AMD EPYC), summing to 53 min.", "r²SCAN+rVV10 relaxation in a fixed cell, 4 runs (cell with vacuum): from 73 s (58 atoms, 9 k-points, 17 steps) to 1.8 min (116 atoms, 3 k-points, 14 steps) on 16 vCPUs (Intel Xeon), summing to 5.7 min.", "r²SCAN+rVV10 single point, 8 runs: from 6 s (58 atoms, 6 k-points, cell with vacuum) to 33 s (58 atoms, 12 k-points, cell with vacuum) on 16 vCPUs, summing to 2.7 min.", "r²SCAN+rVV10 single point with band energies, 3 runs (12 k-points): from 6 s (58 atoms, bands at 1 k-point) to 96 s (116 atoms, bands at 29 k-points, cell with vacuum) on 16 vCPUs, summing to 1.8 min.", "HSE06 single point with band energies (58 atoms, 12 k-points, bands at 2 k-points): 27 s on 32 vCPUs (Intel Xeon).", "HSE06 single point (58 atoms, 6 k-points, cell with vacuum): 68 s on 16 vCPUs (Intel Xeon).", "Together these used 17 vCPU-hours.", "These runs were for 3 cuts of its faces together."]}}